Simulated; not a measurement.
{"formula": "GaRh5S8", "space_group": "F-43m", "property": "electric field gradients and quadrupole couplings", "method": {"name": "r²SCAN", "program": "dft", "known_error": "In our tests on 74 crystals, none a known magnet or with a U, 83 quadrupole couplings lay typically 10% from the measured ones, but small ones can be far off, and in four salts with nearly degenerate d orbitals Fe's Mössbauer splittings were mostly 1.6 to 3 times too large."}, "notes": ["The gradients are for atoms at rest. Vzz is the tensor's principal value of largest size. A coupling is the size of eQVzz/h, for the isotope's tabulated quadrupole moment Q (Stone, IAEA, INDC(NDS)-0833, 2021). A site's number counts its element's sites in the structure's order.", "The gradients are those of the magnetic state, whose order, uneven filling of the orbitals or slight distortion can give a site a gradient or an asymmetry that the structure's symmetry forbids. Where it makes a site's atoms differ, the largest is given. An NQR line leaves out the hyperfine field of that order, which would split it.", "The remaining notes are on the crystal's structure and ground state.", "r²SCAN can give a metal moments that are too large, or that the real one lacks, and can choose the wrong order."], "caution": "Some of these results are doubtful; see the notes after them.", "structure": {"cell": {"a": 9.908}, "sites": [["Ga", "4a", 0, 0, 0], ["Rh", "4c", 0.25, 0.25, 0.25], ["Rh", "16e", 0.6225, 0.6225, 0.6225], ["S", "16e", 0.3854, 0.3854, 0.3854], ["S", "16e", 0.8644, 0.8644, 0.8644]], "relaxed_in": "r²SCAN", "starting_structure": "a calculated one from the Alexandria database"}, "values": {"sites": {"Ga": {"Vzz_1e21_V_per_m2": 0.46, "asymmetry": 0.0, "isotope": "69Ga", "quadrupole_coupling_size_MHz": 1.89, "highest_NQR_line_MHz": 0.946}, "Rh1": {"Vzz_1e21_V_per_m2": -1.41, "asymmetry": 0.0}, "Rh2": {"Vzz_1e21_V_per_m2": -4.03, "asymmetry": 0.11}, "S1": {"Vzz_1e21_V_per_m2": 1.6, "asymmetry": 0.47, "Vzz_axis": "towards a neighbouring Rh", "isotope": "33S", "quadrupole_coupling_size_MHz": 2.69, "highest_NQR_line_MHz": 1.39}, "S2": {"Vzz_1e21_V_per_m2": 6.23, "asymmetry": 0.09, "Vzz_axis": "along ⟨111⟩ (towards a neighbouring Ga)", "isotope": "33S", "quadrupole_coupling_size_MHz": 10.5, "highest_NQR_line_MHz": 5.24}}}, "ground_state": {"method": "r²SCAN", "program": "dft", "energy_above_hull_meV_per_atom": 51, "magnetic_order": "ferromagnetic"}, "notes_on_the_results": {"notes": ["By Löwdin's projections, S1's p orbital along the axis of Vzz holds 1.45 electrons, and the two across it 1.48 each on average; S2's p orbital along the axis of Vzz holds 1.39 electrons, and the two across it 1.55 each on average. These counts move charge from anions to cations, so they compare only between sites with like neighbours, and to about 0.03 electron. In our tests an imbalance of under 0.2 electron followed the gradient poorly.", "At Ga, Rh1 and Rh2, a coarser mesh of k-points may change the gradient by up to a quarter, or by 0.04 × 10²¹ V/m² where it is small.", "The remaining notes are on the crystal's structure and ground state.", "A distortion to a lower symmetry strains the crystal by up to 1.2% and shifts atoms by up to 0.04 Å, which is averaged out in the structure that is given.", "The ground state leaves out spin–orbit coupling, which is strong on Rh, and can change or remove the moments, and with them the order and any gap."]}, "run_times": {"this_property": ["r²SCAN single point with electric field gradients, 2 runs (14 atoms, spin-polarised): 17 s (7×7×7 k-mesh) and 35 s (9×9×9 k-mesh) on 16 vCPUs (AMD EPYC).", "r²SCAN single point (14 atoms, 7×7×7 k-mesh, spin-polarised): 28 s on 16 vCPUs (AMD EPYC).", "Together these used 21 vCPU-minutes."]}}